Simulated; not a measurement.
{"formula": "TiFe3", "space_group": "Fm-3m", "property": "plasma frequency and Fermi velocity", "method": {"name": "r²SCAN", "program": "The DFT code and BoltzTraP2 26.3.1", "known_error": "In our tests on 28 metals, its plasma frequencies missed the measured ones by 13% in the median and were mostly too high, most of all in the magnets Fe and FeSn, at 1.7 and 2.6 times the measured."}, "notes": ["BoltzTraP2 interpolated the bands from 145 irreducible k-points. The sums over the Fermi surface are at 300 K, without spin–orbit coupling. The plasma frequency is Drude's, unscreened. All electrons are taken to have one mean free path λ, which isn't calculated. Correlations that make electrons heavier are left out.", "These are the figures of the magnetic order that is given, and can change much with that order.", "The remaining notes are on the crystal's structure and ground state.", "r²SCAN puts the magnetic metals Cr, Fe and Co too low in energy beside many of their compounds, so one that has been made can seem unstable, most of all where that element is among its competing phases.", "r²SCAN can give a metal moments that are too large, or that the real one lacks, and can choose the wrong order."], "structure": {"cell": {"a": 5.837}, "sites": [["Ti", "4a", 0, 0, 0], ["Fe", "4b", 0.5, 0.5, 0.5], ["Fe", "8c", 0.25, 0.25, 0.25]], "relaxed_in": "r²SCAN", "starting_structure": "a calculated one from the Open Quantum Materials Database"}, "values": {"plasma_frequency_eV": 4.72, "rms_fermi_velocity_1e5_m_per_s": 3.87, "resistivity_times_mean_free_path_1e-16_ohm_m2": 10.3, "spin_polarisation_of_current_percent": -11}, "ground_state": {"method": "r²SCAN", "program": "dft", "energy_above_hull_meV_per_atom": 47, "magnetic_order": "ferrimagnetic"}, "notes_on_the_results": {"notes": ["The mean plasma frequency is 3.15 eV for the majority spin and 3.52 eV for the minority spin, which add in squares. In these sums the two spins have 0.16 and 0.54 states per eV and atom, with root-mean-square velocities of 5.39 and 3.29 × 10⁵ m/s. With one relaxation time, the current's spin polarisation is 11%, in favour of the minority spin."]}, "run_times": {"this_property": ["r²SCAN single point with band energies, 3 runs (4 atoms, 16×16×16 k-mesh, spin-polarised): from 27 s (bands at 56 k-points) to 36 s (bands at 320 k-points) on 4 vCPUs, summing to 91 s.", "BoltzTraP2, band interpolation and Boltzmann transport, 2 runs (4 atoms): 9 s (8 bands, 56 irreducible k-points) and 14 s (9 bands, 145 irreducible k-points) on 4 vCPUs (AMD EPYC).", "Together these used 7.6 vCPU-minutes."]}}